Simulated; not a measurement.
{"property": "how strain changes a hop's barrier", "host": "silicon", "formula": "Si", "defect": "an interstitial Ar", "symbol": "Ar_i", "method": "Plane-wave PAW DFT, in a supercell of 256 sites with one k-point away from Γ, Gaussian smearing of 0.01 eV and no symmetry, at 0 K and without vibrations, dispersion or spin–orbit coupling. The starts are the lowest form and the highest saddle of the lowest path for long-range travel that a search with elastic bands had found in r²SCAN, without strain and with an older build. r²SCAN relaxed the atoms to 0.005 eV/Å without strain, and to 0.01 at each strain of the series. The saddle, to twice those forces, came from a minimum-mode search that tested its curvature and order once but not its ends, and was mostly followed by relaxations across that mode and our own Newton steps along it. HSE06 and PBEsol each moved the atoms again, without strain. Each method has its own lattice and elastic constants, and its cutoff's middle is 450 eV in r²SCAN, 390 eV in HSE06 and 390 eV in PBEsol. Each relaxed cell was searched for lower electronic states. A strained one starts from the unstrained structure and magnetic order, so another form may come lower under strain. Dipoles come from the stress less the perfect supercell's, averaged over the defect's own symmetry.", "known_error": "This kind missed its check against measurements. The main methods missed five measured migration volumes, all small, by 93% of their mean size on average. Only one was in a host with a gap, germanium, where r²SCAN has the right sign but over twice the size. No saddle's anisotropy was checked. A migration volume can depend on the supercell's size, mostly in oxides and Ge. In r²SCAN a larger supercell changed 13 of 77 migration volumes by over 10% and 0.5 Å³, with a median of 19% among those. Ten of them were among the 32 in oxides, and two among the five in Ge.", "definitions": "Strain and stress are positive in tension. The conventional cell's a lies along x and its b in the plane of x and y, and tensors are listed as xx, yy, zz, yz, xz and xy. The elastic dipole is minus the formation energy's slope in the strain, with the atoms' chemical potentials fixed. The relaxation volume is that energy's slope in the pressure, where 1 Å³ is 6.24 meV/GPa. It's the crystal's change of volume at a fixed number of sites. An atom's listed neighbours are only its nearest, and may leave out bonds that are over about a tenth longer. The barrier is the saddle's energy over the lowest form's, which needn't lie beside it, and leaves out the defect's formation. The migration dipole is the saddle's less the mean over the lowest form's orientations, and a positive migration volume means that pressure raises the barrier. Under biaxial strain the crystal is a film on the named plane with a free face, and under uniaxial stress a bar along the named direction with free sides, both by linear elasticity. Slopes are for the printed orientation under each equivalent plane or direction. The series takes at each sign the one that lowers the energy most, as if the defect could turn, and does so for the form and the saddle separately, so it gives the easiest copy of this hop, which needn't be enough for long-range travel. The barrier's slopes hold only while a strain splits the lowest form's orientations by less than kT.", "notes": ["Another path's top lay within 0.15 eV of this saddle, and could come lower under strain.", "This charge needn't be the stable one at a given Fermi level."], "host_crystal": {"space_group": "Fd-3m", "a_b_c_Å": {"r²SCAN": [5.444, 5.444, 5.444], "HSE06": [5.439, 5.439, 5.439], "PBEsol": [5.432, 5.432, 5.432]}, "volume_per_atom_Å3": {"r²SCAN": 20.17, "HSE06": 20.11, "PBEsol": 20.04}, "bulk_modulus_GPa": {"r²SCAN": 97, "HSE06": 98, "PBEsol": 94}, "elastic_constants_in_r²SCAN_GPa": {"C11": 168, "C12": 61, "C44": 81}, "band_gap_eV": {"r²SCAN": 0.77, "HSE06": 1.14, "PBEsol": 0.47}, "gap_under_pressure_meV_per_GPa": {"r²SCAN": -17.7, "HSE06": -17.8, "PBEsol": -18.8}}, "lowest_form": {"charge": 0, "net_spin_μB": 0, "structure_in_r²SCAN": {"point_group_within_0.04_Å": "-43m", "in_words": "One Ar lies between the sites, with 4 Si at 2.55 Å and 6 Si at 2.82 Å.", "nearest_atoms_Å": ["Ar 0.00 0.00 0.00", "Si -1.47 -1.47 1.47", "Si 1.47 1.47 1.47", "Si 1.47 -1.47 -1.47", "Si -1.47 1.47 -1.47", "Si 0.00 0.00 -2.82", "Si 0.00 -2.82 0.00", "Si 2.82 0.00 0.00", "Si -2.82 0.00 0.00", "Si 0.00 2.82 0.00", "Si 0.00 0.00 2.82"]}, "elastic_dipole_eV": {"r²SCAN": [15.1, 15.1, 15.1, 0.0, 0.0, 0.0], "HSE06": [14.7, 14.7, 14.7, 0.0, 0.0, 0.0], "PBEsol": [13.6, 13.6, 13.6, 0.0, 0.0, 0.0]}, "relaxation_volume_Å3": {"r²SCAN": 25.0, "HSE06": 24.1, "PBEsol": 23.3}}, "saddle": {"charge": 0, "net_spin_μB": 0, "structure_in_r²SCAN": {"point_group_within_0.04_Å": "-3m", "in_words": "One Ar lies between the sites, with 6 Si at 2.52 Å.", "nearest_atoms_Å": ["Ar 0.00 0.00 0.00", "Si -0.81 -2.25 -0.81", "Si 2.25 0.81 -0.81", "Si 0.81 -0.81 -2.25", "Si -0.81 0.81 2.25", "Si -2.25 -0.81 0.81", "Si 0.81 2.25 0.81"]}, "elastic_dipole_eV": {"r²SCAN": [14.9, 14.9, 14.9, 7.3, -7.3, 7.3], "HSE06": [14.6, 14.6, 14.6, 7.3, -7.3, 7.3], "PBEsol": [13.3, 13.3, 13.3, 6.8, -6.8, 6.8]}, "relaxation_volume_Å3": {"r²SCAN": 24.6, "HSE06": 23.9, "PBEsol": 22.7}}, "hop": {"largest_moves_between_its_ends": "Ar by (-1.4, 1.4, -1.4) Å", "barrier_eV": {"r²SCAN": 1.19, "HSE06": 1.28, "PBEsol": 1.12}, "migration_dipole_eV": {"r²SCAN": [-0.2, -0.2, -0.2, 7.3, -7.3, 7.3], "HSE06": [-0.1, -0.1, -0.1, 7.3, -7.3, 7.3], "PBEsol": [-0.3, -0.3, -0.3, 6.8, -6.8, 6.8]}, "migration_volume_Å3": {"r²SCAN": -0.4, "HSE06": -0.1, "PBEsol": -0.6}, "slopes_of_the_barrier": {"meV_per_%_of_biaxial_strain": {"(0 0 1), (0 1 0), (1 0 0)": {"r²SCAN": 3, "HSE06": 1, "PBEsol": 4}}, "meV_per_%_of_strain_under_uniaxial_stress": {"[1 1 0], [1 0 -1], [0 1 1]": {"r²SCAN": -77, "HSE06": -77, "PBEsol": -71}, "[1 -1 0], [1 0 1], [0 1 -1]": {"r²SCAN": 79, "HSE06": 78, "PBEsol": 75}}}, "classical_rates_with_an_assumed_prefactor_of_1e13_per_s": {"at_400_°C": {"log10_of_hops_per_s": {"r²SCAN": 4.1, "HSE06": 3.4, "PBEsol": 4.6}, "factor_at_1_GPa_of_pressure": {"r²SCAN": 1.0, "HSE06": 1.0, "PBEsol": 1.1}, "range_of_the_methods_in_decades": 1.2}, "at_1000_°C": {"log10_of_hops_per_s": {"r²SCAN": 8.3, "HSE06": 7.9, "PBEsol": 8.6}, "factor_at_1_GPa_of_pressure": {"r²SCAN": 1.0, "HSE06": 1.0, "PBEsol": 1.0}, "range_of_the_methods_in_decades": 0.6}}}, "agreement_of_the_methods": "Each of the defect's volumes and slopes has 3 methods. Of the 5 that aren't close to zero, they agree on every sign, and their range is a median 8% of the largest size.", "series_in_r²SCAN": {"hydrostatic_pressure": {"volume_change_%": [-1.5, 0.0, 1.5], "pressure_GPa": [1.5, 0.0, -1.4], "lowest_form": {"change_in_formation_energy_meV": [229, 0, -223], "mean_distance_from_Ar_to_its_10_nearest_Si_Å": [2.698, 2.712, 2.726]}, "saddle": {"change_in_formation_energy_meV": [224, 0, -221], "mean_distance_from_Ar_to_its_6_nearest_Si_Å": [2.51, 2.522, 2.535]}, "barrier_eV": [1.183, 1.188, 1.19]}, "biaxial_strain_on_(0 0 1)_unless_another_is_named": {"strain_%": [-2.0, -1.0, 0.0, 1.0, 2.0], "stress_GPa": [-3.91, -1.9, 0.0, 1.78, 3.46], "volume_change_per_unit_strain": 1.27, "lowest_form": {"change_in_formation_energy_meV": [388, 193, 0, -190, -376], "mean_distance_from_Ar_to_its_10_nearest_Si_Å": [2.689, 2.7, 2.712, 2.724, 2.735]}, "saddle": {"change_in_formation_energy_meV": [370, 187, 0, -190, -381], "mean_distance_from_Ar_to_its_6_nearest_Si_Å": [2.501, 2.512, 2.522, 2.533, 2.544]}, "barrier_eV": [1.17, 1.182, 1.188, 1.188, 1.182]}, "uniaxial_stress_along_[1 1 0]_unless_another_is_named": {"strain_%": [-1.0, 0.0, 1.0], "stress_GPa": [-1.76, 0.0, 1.69], "volume_change_per_unit_strain": 0.59, "lowest_form": {"change_in_formation_energy_meV": [88, 0, -91], "mean_distance_from_Ar_to_its_10_nearest_Si_Å": [2.707, 2.712, 2.717]}, "saddle": {"direction": ["[1 -1 0]", null, "[1 1 0]"], "change_in_formation_energy_meV": [9, 0, -168], "mean_distance_from_Ar_to_its_6_nearest_Si_Å": [2.52, 2.522, 2.53]}, "barrier_eV": [1.109, 1.188, 1.111]}}, "run_times": ["r²SCAN relaxation and search for lower states of the perfect supercell, in the DFT code (256 atoms): 158 s on 16 vCPUs (AMD EPYC).", "r²SCAN relaxation and search for lower states, in the DFT code (257 atoms): 183 s on 16 vCPUs (AMD EPYC).", "r²SCAN relaxations and searches for lower states under strain of the perfect supercell, in the DFT code, 4 runs (256 atoms): 170 to 331 s each on 16 vCPUs (AMD EPYC).", "r²SCAN relaxations and searches for lower states under strain, in the DFT code (257 atoms): 1,374 s on 16 vCPUs (AMD EPYC).", "r²SCAN saddle search and search for lower states, in the DFT code (257 atoms): 847 s on 16 vCPUs (AMD EPYC).", "r²SCAN saddle searches and searches for lower states under strain, in the DFT code (257 atoms): 1,337 s on 16 vCPUs (AMD EPYC).", "HSE06 relaxation and search for lower states of the perfect supercell, in the DFT code (256 atoms): 30 s on one H200.", "HSE06 relaxation and search for lower states, in the DFT code (257 atoms): 34 s on one H200.", "HSE06 saddle search and search for lower states, in the DFT code (257 atoms): 33 s on one H200.", "PBEsol relaxation and search for lower states of the perfect supercell, in the DFT code (256 atoms): 60 s on 16 vCPUs (AMD EPYC).", "PBEsol relaxation and search for lower states, in the DFT code (257 atoms): 113 s on 16 vCPUs (AMD EPYC).", "PBEsol saddle search and search for lower states, in the DFT code (257 atoms): 173 s on 16 vCPUs (AMD EPYC)."]}